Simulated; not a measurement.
{"material": "CeO2: its faces' surface energies, its particles' shapes", "method": "Worked out from our plane-wave PAW calculations of free films in VASP 6.6.1, whose r²SCAN+rVV10 structures were searched with the learned potential PET-MAD. The other functionals are single points on those. One-shot HSE06 is HSE06's energy and levels on r²SCAN+rVV10's orbitals, without self-consistency. A face's surface energy is the mean of its film's two sides, from the thickest film over 1.15 nm that kept its phase, and the lowest of its endings and cells, of which a larger bare one has to gain 0.025 J/m². A polar face counts only with ions that cancel most of its bound charge. A film's energy is its crystal's plus twice its lowest face's, and a particle's is its crystal's plus that of its Wulff shape over the listed faces alone. Phases are compared at equal numbers of cations, and a size is the thickness, or the diameter of a sphere, at the cubic (fluorite, Fm-3m) phase's density. This leaves out edges, surface stress, vibrations, strain, substrates and grain boundaries, and is only rough under about 2 nm. Water's chemical potential is counted from a free molecule's energy at 0 K, and is more negative when it's hotter or drier. 25 of the 25 planned films had ended, and a face isn't listed if all its films left their phase or lost their gap, or if it's polar and none has such ions. A film that is held by symmetry leaves its phase when let go. A method that lacks any face gives no crossing.", "known_errors": ["r²SCAN+rVV10's bare surface energies, as means over Wulff shapes, against 17 measured on oxides, nearly all by calorimetry on powders: 28% off on average (our mark is 25%), and 7 are too large in size; the changes between them are 79% off (mark 50%), and 37 of 49 go the right way. This missed our marks. The measurements disagree too: monoclinic ZrO2 has 3.45 J/m² by its heat of solution (Radha et al., 2009), and 1.93 by that of adsorbing water (Drazin and Castro, 2015).", "r²SCAN+rVV10's shifts of the outer atoms, against 18 from diffraction on TiO2, Al2O3, MgO and ZnO: 64% off on average (our mark is 40%), and 12 are too large in size; 16 of 18 have the right sign. This missed our marks.", "r²SCAN+rVV10's adsorption energies of water, with no vibrations, against 10 heats measured on oxides' powders: 39% off on average (our mark is 25%), and 10 are too large in size; the changes between them are 59% off (mark 50%), and 26 of 33 go the right way. This missed our marks.", "r²SCAN+rVV10's adsorption energies of water and ammonia, with no vibrations, against 6 from thermal desorption off single faces of TiO2 and MgO: 24% off on average (our mark is 25%), and 5 are too large in size; the changes between them are 40% off (mark 50%), and 6 of 6 go the right way. This met our marks.", "r²SCAN+rVV10's surface energies with water, against 7 measured on powders: 62% off on average (our mark is 25%), and 0 are too large in size; the changes between them are 92% off (mark 50%), and 13 of 17 go the right way. This missed our marks.", "r²SCAN+rVV10's crossing sizes for bare spheres, from each phase's mean surface energy and with no allowance for its own shape or density, against the 3 under which HfO2 and ZrO2 are found tetragonal and TiO2 as anatase: HfO2 0.5 nm against 3.7 nm; ZrO2 has the same phase lower at every size, against 24 nm; TiO2 has the same phase lower at every size, against 13 nm (our mark is twofold). This missed our marks.", "A search with twice the effort, from another seed, found a lower form, by over 0.02 J/m², in 0 of 40 bare films that keep their phase. The largest gain was 0.00 J/m², or 0% of their mean surface energy.", "The records give the forms so found, but a film with no such start may have missed as much.", "In PBEsol, Quantum ESPRESSO's energies for each area differ from VASP's by 1.1% on average, in 82 of our bare films.", "On average over the 20 of our bare CeO2 films that had both, one-shot HSE06 differs from self-consistent HSE06 by 1.1% in the energy for each area, -0.05 eV (-0.7%) in the ionisation energy and +1.02 eV (+32.1%) in the gap.", "A search with twice the effort, from another seed, found a lower form, by over 0.02 J/m², in 3 of 34 films with an ending or moved ions that keep their phase. The largest gain was 0.09 J/m², or 8% of their mean surface energy.", "The records give the forms so found, but a film with no such start may have missed as much."], "crystals": {"cubic (fluorite, Fm-3m)": {"energy_over_cubic (fluorite, Fm-3m)_meV_per_cation": {"r²SCAN+rVV10": 0.0, "r²SCAN": 0.0, "PBEsol": 0.0, "LDA": 0.0, "one-shot HSE06": 0.0}, "r²SCAN+rVV10_volume_per_cation_A3": 39.96}}, "bare": {"r²SCAN+rVV10_faces": {"cubic (fluorite, Fm-3m)": {"(111)": {"J_per_m2": 1.06, "layers": 8, "percent_of_the_particle's_area": 100}, "(100)": {"J_per_m2": 1.93, "layers": 8, "percent_of_the_particle's_area": 0}, "(110)": {"J_per_m2": 1.44, "layers": 12, "percent_of_the_particle's_area": 0}}}}, "with water at a chemical potential of −1.5 eV": {"r²SCAN+rVV10_faces": {"cubic (fluorite, Fm-3m)": {"(111)": {"J_per_m2": 1.06, "layers": 8, "H2O_per_nm2": 0.0, "percent_of_the_particle's_area": 98}, "(100)": {"J_per_m2": 1.63, "layers": 6, "H2O_per_nm2": 6.8, "percent_of_the_particle's_area": 2}, "(110)": {"J_per_m2": 1.44, "layers": 12, "H2O_per_nm2": 0.0, "percent_of_the_particle's_area": 0}}}}, "with water at a chemical potential of −1.0 eV": {"r²SCAN+rVV10_faces": {"cubic (fluorite, Fm-3m)": {"(111)": {"J_per_m2": 1.06, "layers": 8, "H2O_per_nm2": 0.0, "percent_of_the_particle's_area": 64}, "(100)": {"J_per_m2": 1.09, "layers": 6, "H2O_per_nm2": 6.8, "percent_of_the_particle's_area": 36}, "(110)": {"J_per_m2": 1.3, "layers": 8, "H2O_per_nm2": 9.6, "percent_of_the_particle's_area": 0}}}}}